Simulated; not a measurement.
{"formula": "BSb", "space_group": "F-43m", "property": "relaxed structure and ground state", "method": {"name": "MS2", "program": "VASP 6.6.1", "in_general": "The crystal is relaxed with density functional theory in VASP, a plane-wave PAW code, using MS2, a meta-GGA functional, with spin. DFT starts from a learned potential's guess (PET-MAD or PET-OMat) where that lies near the starting structure, and from the starting structure too where the guess goes far. A few collinear magnetic orders are tried wherever a moment survives, and the relaxation keeps the starting symmetry unless such an order lowers it. All this is at 0 K, for perfectly ordered crystals, without zero-point energy, spin–orbit coupling, a Hubbard U or long-range dispersion forces. VASP gives the energies, forces and stresses, and our own optimiser moves the atoms and the cell, with the stress corrected for the finite cutoff. In our tests, runs on one structure settled in states up to 0.17 eV per atom apart, and volumes were up to 8% too small."}, "structure": {"cell": {"a": 5.233}, "sites": [["B", "4a", 0, 0, 0], ["Sb", "4c", 0.25, 0.25, 0.25]], "relaxed_in": "MS2", "starting_structure": "a calculated one from the Materials Project", "before_relaxation": {"space_group": "F-43m", "cell": {"a": 5.282}, "sites": [["B", "4a", 0, 0, 0], ["Sb", "4c", 0.25, 0.25, 0.25]]}}, "values": {"volume_Å3_per_atom": 17.91, "density_g_per_cm3": 6.15, "formation_energy_eV_per_atom": 0.317, "band_gap_eV": 0.88, "least_direct_gap_eV": 3.14, "magnetic_order": "none"}, "notes_on_the_results": {"notes": ["Relaxed BSb: space group F-43m, 2 atoms in the primitive cell, 17.91 Å³ per atom, 6.15 g/cm³", "Neighbours: B has 4 Sb at 2.27 Å. Sb has 4 B at 2.27 Å [SbB₄ tetrahedron]. The shortest Sb–Sb distance is 3.70 Å.", "Formation energy: 0.317 eV per atom, from α-rhombohedral B (space group R-3m) and rhombohedral Sb (space group R-3m).", "Magnetism: no moments survive from a start with parallel spins.", "Band gap (MS2): 0.88 eV, indirect, from Γ to X. The least direct gap is 3.14 eV, at Γ."]}, "run_times": {"this_calculation": ["The learned potential PET-MAD, first guess at the structure, which DFT may not use (2 atoms): 13 s on 4 vCPUs (AMD EPYC).", "VASP, MS2 single point, 2 runs (2 atoms): 20 s (8×8×8 k-mesh) and 31 s (5×5×5 k-mesh, spin-polarised, light settings) on 4 vCPUs (AMD EPYC).", "The learned potential PET-OMat, finite-difference Hessian to precondition DFT's relaxation (2 atoms): 10 s on 4 vCPUs (AMD EPYC).", "VASP, MS2 relaxation (2 atoms, 7×7×7 k-mesh, 3 steps): 54 s on 4 vCPUs (AMD EPYC).", "VASP, MS2 single point with band energies (2 atoms, 8×8×8 k-mesh, bands at 143 k-points): 58 s on 4 vCPUs (AMD EPYC).", "Together these used 12 vCPU-minutes."]}}